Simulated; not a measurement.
{"formula": "Cs3PuNb2O8", "space_group": "P-3m1", "property": "refractive index and optical absorption", "method": {"name": "r²SCAN by independent particles, moved to HSE06's gap, without excitons, local fields, phonons or spin–orbit coupling", "program": "dft", "known_error": "We have no test on magnets, and in our tests on 54 other crystals with direct gaps over 1.2 eV, it missed the refractive index measured below the gap by 3% on average."}, "notes": ["Spin–orbit coupling, which is left out, splits a partly filled f shell, and may change the gap and this spectrum markedly.", "The onsets share the error of HSE06's gap. We have no test on such magnets, and in our tests on four magnetic dioxides of actinides HSE06 missed the measured gap by 0.3 eV on average.", "The remaining notes are on the crystal's structure and ground state.", "A partly filled 5f shell has several states in r²SCAN, and a calculation can end in one that is up to 0.1 eV per atom above the lowest, with another gap and another ranking of the magnetic orders.", "r²SCAN puts the filled 5f levels of plutonium too high and the empty ones too low, so the real gap may be much wider than r²SCAN's, as it was by 1.5 to 2 eV in our tests of three dioxides.", "With spin–orbit coupling a gap in r²SCAN is usually too narrow, so it needn't be nearer the real one than the gap without.", "r²SCAN can choose the wrong magnetic order, or give one to a crystal that really has none."], "caution": "Some of these results are doubtful; see the notes after them.", "values": {"refractive_index_at_long_wavelengths": 1.78, "electronic_permittivity": 3.17, "refractive_index_at_589_nm": 1.81, "refractive_index_at_589_nm_by_polarisation": {"across c": 1.8, "along c": 1.82}, "birefringence_at_long_wavelengths": 0.018, "birefringence_at_589_nm": 0.017, "abbe_number": 39, "onset_of_direct_absorption_at_1_per_μm_eV": 3.78, "onset_above_band_gap_eV": 0.25, "onset_of_direct_absorption_at_10_per_μm_eV": 5.1, "direct_absorption_at_589_nm_per_μm": 0, "efficiency_of_an_ideal_solar_cell_0.5_μm_thick_by_direct_absorption_percent": 0.3}, "structure": {"cell": {"a": 6.397, "c": 8.366}, "sites": [["Cs", "1a", 0, 0, 0], ["Cs", "2d", "1/3", "2/3", 0.2925], ["Pu", "1b", 0, 0, 0.5], ["Nb", "2d", "1/3", "2/3", 0.7388], ["O", "2d", "1/3", "2/3", 0.9529], ["O", "6i", 0.1734, 0.8266, 0.6648]], "relaxed_in": "r²SCAN", "starting_structure": "a calculated one from the Alexandria database"}, "ground_state": {"method": "r²SCAN", "program": "dft", "energy_above_hull_meV_per_atom": 6, "magnetic_order": "antiferromagnetic", "kind_of_order_is_decided_in_this_method": false}, "notes_on_the_results": {"notes": ["Every transition is moved up by 2.34 eV, which makes the least direct gap 3.52 eV, as in HSE06. That is also its band gap.", "The transition across r²SCAN's least direct gap is forbidden or nearly so: its Kane energy 2|p|²/m is under 0.01 eV. No transition at that point up to 3.0 eV higher has a mean Kane energy of 1 eV.", "Some polarisation reaches 1 per μm at 3.74 eV, and at 4.47 eV all of them do, a spread of 0.74 eV. By axis, it is first reached at 3.76 eV across c and 4.47 eV along c. In between, the strongest absorption falls back to 0.00 per μm, at 3.98 eV.", "Up to 11 eV, the mean ε₂, smoothed by 0.1 eV, has peaks of 0.85 at 5.4 eV, 0.61 at 7.0 eV, 4.0 at 8.6 eV and 4.3 at 9.9 eV.", "The shift exceeds the gap that it corrects, so the strength of the absorption near the edge is uncertain. Where that absorption is strong, the index is uncertain too, even at long wavelengths. In a magnet one shift for all transitions is crude, and those within an ion's own shell, which colour many such crystals, are missing. Its magnetic order, with its orbitals, has less symmetry than the given structure, and so adds to any difference between polarisations. Domains, or warmth, would average that part out. With Pu, spin–orbit coupling could lower the edge by anything from almost nothing to about 1.2 eV, and no value from this spectrum is corrected for that. If p, d or f levels of Pu form a band edge, spin–orbit coupling mixes them, which can brighten a weak or forbidden transition, though not one that parity forbids, and can shrink the spread between polarisations. r²SCAN misplaces the f levels of Pu, so the transitions from or to them are unreliable.", "The order of its spins splits polarisations that the given structure makes alike, so the spread of the onsets is unsure, and the birefringence may owe something to that order.", "The remaining notes are on the crystal's structure and ground state.", "The ground state's moments on plutonium are the spins alone, without the orbital moments that spin–orbit coupling brings. The real moments on plutonium, and their order, may be quite different, or they may vanish.", "The magnetic order is undecided, since the lowest states are too close to rank with confidence.", "The gap depends on the order: in r²SCAN and on the same k-points, another state, with a net moment of 5.0 μB per formula unit, has a gap that is 0.14 eV narrower.", "A distortion to a lower symmetry strains the crystal by up to 0.4% and shifts atoms by up to 0.04 Å, which is averaged out in the structure that is given."]}, "run_times": {"this_property": ["HSE06 single point with band energies, 2 runs (28 atoms, 18 k-points, bands at 6 k-points, spin-polarised): 6.9 to 10 min each on 32 vCPUs.", "PBEsol+U single point, 2 runs (28 atoms, 8 k-points, spin-polarised): 45 s to 2.0 min each on 4 vCPUs (Intel Xeon).", "PBEsol+U search for the lowest filling of the orbitals (28 atoms, 8 k-points, spin-polarised, light settings): 3.3 min on 4 vCPUs (AMD EPYC).", "r²SCAN single point with independent-particle optics, 2 runs (28 atoms, 72 k-points, spin-polarised): 73 s (1 k-point for the optics, 84 empty bands) and 50 min (156 empty bands, k·p interpolation between the k-points) on 16 vCPUs.", "Together these used 23 vCPU-hours."]}}